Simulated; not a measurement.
{"material": "amorphous SiO₂/largely crystalline HfO₂ with an oxide layer of 50% Dy and 50% Zr, at 10.9×10¹⁴ cations/cm²", "family": "thinner and thicker dipole layers between amorphous silica and largely crystalline hafnia", "design": {"dopant": "Dy", "codopant": "Zr", "share": 50, "cations": 12}, "added_cations_1e14_per_cm2": {"Dy": 5.44, "Zr": 5.44}, "method": "Learned potentials made this structure. NEP89 quenched the two films, and PET-MAD relaxed them, and then, with every mass set to 25 u, melted the middle of the stack at 5000 K, held it at 3200 K for 4.5 ps, cooled it to 1400 K in 9 ps and then to 100 K, and relaxed it. r²SCAN in our DFT code at 500 eV (PAW, Γ point, dipole correction) then relaxed it for up to 12 steps, towards 0.12 eV/Å. Atoms tagged 0 stayed where the potentials put them, and those tagged 2 moved as one body. The undoped stacks' and crystalline oxides' values were calculated beforehand in our DFT code, with the same PAW files. A threshold shift is the vacuum step of a blank, which is the same stack with a layer of HfO₂, less this stack's. The learned potential is poor for open 4f shells, so it melted Y in place of Dy, and only the DFT relaxation tells the two apart. There Dy is trivalent, with its 4f electrons held in the core, so their levels are left out of the gap. The blank's layer has as many cations as this one. What HSE06 adds to the blank is taken from a blank with eight. No cell was tested for whether bonds still join the silica to the hafnia.", "check_against_measurements": "At this dose the method failed its check. With La, Al and Y, mean shifts from the blank were 0.37 V off, where predicting no shift gives 0.29, though the three came out in the measured order. From the stack with no layer, which wasn't the check's zero, they were 0.20 V off. The measured values were interpolated or scaled from other doses, and the other elements and quantities are unchecked at this one. Measured with Dy alone, in other stacks: about −0.25 V from a 1 nm cap, of which an unknown share reached the interface (Van Elshocht et al., Journal of Vacuum Science and Technology B 27, 209, 2009). No measured shift was compared for Zr.", "limits": "There is no silicon channel, gate metal or fixed charge, and the layer was put at the interface by hand. The potentials have no explicit long-range electrostatics. PET-MAD's energies favour large dipoles more than r²SCAN's do, so it probably exaggerates differences between layers. The slab's free faces can set its gap. The melt's height is fixed by an assumed volume for each oxide, which the added thickness mostly repeats.", "note": "This is one small glass. Its step scatters from glass to glass by 0.6 to 1.2 V, depending on the layer, so only the mean of many is a prediction. A state's shares are as our DFT code divides it among the atoms, and another division would give other shares.", "caution": "Some of these results are doubtful; see the notes after them.", "zero_of_the_shifts": "The blank only adds HfO₂ to HfO₂, which should shift nothing, yet its vacuum step lies 0.41 ± 0.05 V from that of the stack with no layer, for an unknown cause. So the zero of these shifts is unsure by about that much, and those from the blank were mostly more negative than the measured ones. This layer's mean shift is negative from the blank and positive from the stack with no layer, so the calculation doesn't show which way it moves a threshold.", "threshold_shift_of_all_cells_V": {"mean": -0.297, "standard_error": 0.068, "cells": 128, "mean_from_the_stack_with_no_layer": 0.113}, "r2SCAN": {"vacuum_step_hafnia_less_silica_eV": -1.853, "slab_gap_eV": 3.895, "highest_filled_state_shares": {"Si": 0.05, "O": 0.94, "Hf": 0.0, "Dy": 0.01, "Zr": 0.0}, "lowest_empty_state_shares": {"Si": 0.01, "O": 0.35, "Hf": 0.08, "Dy": 0.01, "Zr": 0.56}, "threshold_shift_V": -0.262, "largest_force_left_eV_per_angstrom": 0.097, "dopants": {"Dy": {"effective_coordination_number": 5.28, "oxygen_bond_angstrom": 2.244, "share_of_its_oxygens_on_Si": 0.44, "share_of_its_oxygens_on_Hf": 0.48}, "Zr": {"effective_coordination_number": 5.2, "oxygen_bond_angstrom": 2.061, "share_of_its_oxygens_on_Si": 0.24, "share_of_its_oxygens_on_Hf": 0.64}}, "Si_O_Si_bridges": 40, "oxygens_on_one_Si": 16, "O_O_bonds": 0}, "structure_from_the_learned_potentials": {"cell_angstrom": [10.5, 10.5, 31.0], "elements": "Si O Si O Si O Si Si O O O Si O Si O O O Si O O O O Si O Si O O O O Si O O O O O O Si Si Si Si Si O O O O O Si O O O O O O O O O Si O O O Si Si O O O Si O Si O O Si Si O O Hf Hf O O Hf O Hf O O O O Hf Hf O Hf O Hf O O Hf O O O O O Hf O Hf O O O O Hf O O O O Hf O O Hf O O Hf Hf O O Hf O Hf Hf O Hf O O O Hf O O O Hf O O O O O O Hf Hf O Dy O O O Zr O Zr O O O Dy O O O O O Zr Dy O O Dy O O Dy O O Zr Zr O O Dy O Zr", "tags": "010100001111110111111101100110010010111010000111100000100001010011010010121221122121122112221112211121211111221211112211122212121221221222121222111111111111111111111111111111111", "positions_angstrom": [[3.743, 9.258, 7.589], [5.152, 3.273, 11.447], [0.996, 9.025, 6.747], [4.652, 0.778, 10.924], [5.669, 6.847, 7.755], [3.729, 0.395, 7.802], [1.188, 6.043, 6.428], [9.689, 3.949, 6.197], [0.126, 6.189, 12.563], [3.065, 4.522, 13.286], [5.074, 0.925, 13.609], [8.734, 0.961, 9.584], [0.648, 8.292, 10.947], [9.784, 3.245, 11.341], [6.398, 7.084, 9.18], [2.912, 9.336, 15.44], [2.585, 0.809, 12.706], [4.244, 0.26, 12.416], [10.401, 4.327, 10.247], [9.257, 9.966, 10.051], [2.861, 4.119, 16.864], [6.351, 7.886, 16.77], [3.985, 4.706, 6.549], [1.47, 8.188, 13.601], [1.755, 1.473, 11.36], [5.349, 4.508, 5.624], [6.988, 3.467, 7.457], [8.82, 2.093, 10.71], [9.929, 7.374, 15.304], [10.188, 5.199, 8.862], [9.614, 4.097, 7.824], [0.564, 2.391, 11.922], [8.946, 6.193, 9.147], [3.477, 3.138, 6.788], [8.862, 5.231, 16.662], [4.702, 2.614, 8.869], [7.659, 7.705, 12.996], [2.483, 7.887, 14.855], [4.393, 2.341, 10.443], [4.295, 1.884, 7.485], [6.665, 8.882, 15.571], [2.595, 9.152, 6.44], [4.532, 5.652, 7.8], [8.241, 4.316, 5.491], [0.747, 9.041, 8.358], [2.754, 2.439, 10.561], [3.604, 5.985, 12.903], [7.523, 7.632, 11.35], [0.15, 10.039, 15.078], [8.18, 1.117, 6.453], [0.695, 7.567, 6.081], [9.844, 1.242, 8.462], [0.072, 10.287, 6.259], [0.232, 5.026, 5.61], [1.251, 0.249, 10.438], [2.716, 5.594, 6.024], [6.854, 4.629, 6.306], [5.634, 1.477, 6.673], [7.288, 1.22, 8.864], [6.558, 8.446, 13.994], [9.772, 1.103, 6.811], [1.094, 7.371, 12.196], [5.046, 8.304, 7.252], [3.22, 8.6, 8.982], [7.289, 5.044, 10.736], [7.641, 6.44, 10.139], [6.85, 6.189, 6.816], [0.355, 9.5, 9.883], [0.929, 5.877, 8.039], [10.278, 2.436, 6.013], [9.598, 8.853, 14.791], [7.044, 1.832, 7.368], [0.897, 2.353, 14.729], [3.02, 3.032, 23.496], [8.125, 3.148, 21.326], [1.771, 6.523, 25.082], [5.875, 4.778, 25.506], [9.611, 10.071, 20.076], [3.165, 10.059, 21.222], [0.625, 4.774, 25.509], [1.772, 3.026, 25.082], [7.475, 2.045, 16.522], [8.27, 3.025, 23.497], [9.895, 1.111, 18.064], [9.64, 3.25, 19.914], [9.683, 8.274, 23.978], [7.022, 3.026, 25.083], [1.709, 4.502, 21.407], [2.858, 2.819, 21.27], [0.627, 8.274, 25.503], [4.434, 8.278, 23.978], [5.549, 10.027, 23.693], [4.237, 4.695, 21.836], [7.921, 6.649, 21.31], [1.995, 7.228, 16.315], [0.627, 1.276, 25.505], [8.269, 6.529, 23.496], [1.143, 6.899, 20.889], [1.208, 5.565, 18.433], [8.13, 10.12, 21.431], [3.068, 4.779, 25.455], [0.005, 8.276, 20.008], [0.297, 6.522, 23.693], [4.234, 1.282, 21.802], [9.52, 1.448, 21.808], [3.824, 8.19, 21.787], [0.104, 1.436, 19.948], [6.908, 3.373, 19.436], [0.3, 3.026, 23.692], [3.018, 10.025, 23.495], [4.423, 10.103, 19.682], [9.684, 4.774, 23.979], [1.696, 2.619, 19.324], [3.739, 7.988, 18.015], [3.07, 2.357, 17.785], [4.119, 3.032, 19.664], [8.319, 1.279, 25.454], [1.77, 10.024, 25.08], [5.492, 1.725, 15.423], [3.722, 5.982, 19.71], [1.721, 1.082, 21.288], [9.684, 1.276, 23.979], [5.876, 1.276, 25.508], [7.02, 6.527, 25.081], [0.214, 4.992, 20.19], [3.069, 8.276, 25.453], [2.919, 6.342, 21.488], [3.068, 1.278, 25.448], [4.198, 9.174, 12.282], [8.316, 4.777, 25.451], [4.434, 4.777, 23.979], [9.431, 4.906, 21.838], [8.319, 8.277, 25.455], [8.268, 10.028, 23.497], [0.011, 6.298, 16.933], [5.548, 3.026, 23.694], [3.019, 6.526, 23.496], [5.877, 8.279, 25.505], [6.925, 4.803, 21.608], [0.295, 10.025, 23.693], [1.786, 9.364, 19.729], [4.436, 1.276, 23.977], [7.022, 10.026, 25.084], [5.548, 6.528, 23.691], [5.695, 1.381, 19.601], [5.188, 5.126, 17.839], [9.409, 8.238, 21.848], [9.001, 8.64, 13.291], [8.291, 0.447, 17.235], [3.576, 6.822, 14.329], [2.218, 3.795, 14.924], [0.24, 8.221, 17.943], [6.521, 6.498, 19.777], [3.382, 2.05, 15.438], [9.541, 5.249, 14.109], [5.011, 6.119, 12.174], [7.061, 1.34, 21.299], [7.139, 10.335, 18.743], [8.944, 3.796, 12.609], [2.114, 0.604, 17.177], [2.136, 9.094, 17.651], [5.829, 8.432, 18.895], [4.974, 1.906, 17.476], [6.097, 3.592, 14.946], [4.363, 7.861, 10.672], [8.328, 9.348, 15.759], [6.084, 10.34, 15.918], [7.01, 4.154, 16.988], [7.685, 6.192, 13.554], [6.975, 8.562, 21.064], [5.507, 4.785, 20.053], [1.844, 0.655, 14.954], [9.312, 6.55, 19.738], [0.802, 5.084, 15.457], [6.516, 4.369, 12.578], [2.61, 6.762, 11.793], [3.37, 5.956, 17.776]]}, "structure_after_r2SCAN": {"cell_angstrom": [10.5, 10.5, 31.0], "elements": "Si O Si O Si O Si Si O O O Si O Si O O O Si O O O O Si O Si O O O O Si O O O O O O Si Si Si Si Si O O O O O Si O O O O O O O O O Si O O O Si Si O O O Si O Si O O Si Si O O Hf Hf O O Hf O Hf O O O O Hf Hf O Hf O Hf O O Hf O O O O O Hf O Hf O O O O Hf O O O O Hf O O Hf O O Hf Hf O O Hf O Hf Hf O Hf O O O Hf O O O Hf O O O O O O Hf Hf O Dy O O O Zr O Zr O O O Dy O O O O O Zr Dy O O Dy O O Dy O O Zr Zr O O Dy O Zr", "tags": "010100001111110111111101100110010010111010000111100000100001010011010010121221122121122112221112211121211111221211112211122212121221221222121222111111111111111111111111111111111", "positions_angstrom": [[3.743, 9.258, 7.589], [5.202, 3.174, 11.447], [0.996, 9.025, 6.747], [4.647, 0.705, 10.825], [5.669, 6.847, 7.755], [3.729, 0.395, 7.802], [1.188, 6.043, 6.428], [9.689, 3.949, 6.197], [0.244, 6.102, 12.425], [3.181, 4.521, 13.023], [5.174, 0.894, 13.458], [8.731, 0.95, 9.576], [0.608, 8.228, 10.842], [9.798, 3.227, 11.31], [6.398, 7.084, 9.18], [3.033, 9.426, 15.14], [2.634, 0.814, 12.634], [4.269, 0.223, 12.336], [10.414, 4.303, 10.223], [9.236, 9.95, 10.03], [3.041, 4.228, 16.56], [6.634, 7.927, 16.576], [3.985, 4.706, 6.549], [1.535, 8.171, 13.397], [1.764, 1.463, 11.308], [5.349, 4.508, 5.624], [6.988, 3.467, 7.457], [8.832, 2.066, 10.711], [10.0, 7.452, 15.106], [10.188, 5.199, 8.862], [9.614, 4.097, 7.824], [0.59, 2.387, 11.889], [8.946, 6.193, 9.147], [3.477, 3.138, 6.788], [9.044, 5.242, 16.377], [4.702, 2.614, 8.869], [7.728, 7.737, 12.866], [2.613, 7.957, 14.593], [4.411, 2.298, 10.422], [4.295, 1.884, 7.485], [6.804, 8.96, 15.384], [2.595, 9.152, 6.44], [4.532, 5.652, 7.8], [8.241, 4.316, 5.491], [0.747, 9.041, 8.358], [2.774, 2.416, 10.52], [3.693, 5.993, 12.686], [7.545, 7.64, 11.244], [0.273, 10.095, 14.788], [8.18, 1.117, 6.453], [0.695, 7.567, 6.081], [9.844, 1.242, 8.462], [0.072, 10.287, 6.259], [0.232, 5.026, 5.61], [1.234, 0.219, 10.438], [2.716, 5.594, 6.024], [6.854, 4.629, 6.306], [5.634, 1.477, 6.673], [7.288, 1.22, 8.864], [6.636, 8.521, 13.822], [9.772, 1.103, 6.811], [1.163, 7.311, 12.033], [5.046, 8.304, 7.252], [3.22, 8.6, 8.982], [7.315, 5.001, 10.643], [7.643, 6.418, 10.096], [6.85, 6.189, 6.816], [0.33, 9.488, 9.861], [0.929, 5.877, 8.039], [10.278, 2.436, 6.013], [9.708, 8.92, 14.548], [7.044, 1.832, 7.368], [0.967, 2.454, 14.613], [3.194, 3.141, 23.086], [8.283, 3.25, 20.936], [1.945, 6.633, 24.672], [6.048, 4.887, 25.096], [9.822, 10.174, 19.678], [3.342, 10.159, 20.845], [0.799, 4.884, 25.098], [1.946, 3.135, 24.672], [7.606, 2.071, 16.255], [8.443, 3.134, 23.086], [10.076, 1.263, 17.688], [9.789, 3.355, 19.529], [9.857, 8.383, 23.568], [7.195, 3.135, 24.672], [1.9, 4.622, 21.072], [3.025, 2.943, 20.903], [0.801, 8.384, 25.092], [4.608, 8.387, 23.568], [5.722, 10.137, 23.282], [4.417, 4.816, 21.442], [8.126, 6.722, 20.904], [2.133, 7.338, 16.062], [0.801, 1.386, 25.095], [8.442, 6.638, 23.085], [1.308, 6.977, 20.546], [1.447, 5.686, 18.116], [8.29, 10.22, 20.984], [3.242, 4.889, 25.044], [0.198, 8.363, 19.65], [0.471, 6.632, 23.282], [4.423, 1.399, 21.39], [9.703, 1.549, 21.399], [4.033, 8.299, 21.391], [0.277, 1.558, 19.568], [7.063, 3.453, 19.082], [0.473, 3.136, 23.282], [3.192, 10.134, 23.084], [4.553, 10.216, 19.284], [9.858, 4.883, 23.569], [1.822, 2.837, 18.992], [3.974, 8.095, 17.634], [3.224, 2.482, 17.484], [4.265, 3.17, 19.305], [8.492, 1.389, 25.044], [1.944, 10.134, 24.669], [5.613, 1.767, 15.213], [3.947, 6.152, 19.338], [1.911, 1.191, 20.868], [9.858, 1.386, 23.568], [6.05, 1.385, 25.097], [7.194, 6.636, 24.671], [0.43, 5.052, 19.816], [3.243, 8.385, 25.042], [3.099, 6.463, 21.092], [3.242, 1.387, 25.037], [4.184, 9.14, 12.272], [8.489, 4.886, 25.04], [4.608, 4.887, 23.569], [9.608, 5.022, 21.436], [8.493, 8.386, 25.044], [8.442, 10.137, 23.086], [0.139, 6.401, 16.706], [5.722, 3.136, 23.283], [3.193, 6.636, 23.085], [6.051, 8.388, 25.095], [7.097, 4.905, 21.233], [0.469, 10.134, 23.282], [1.982, 9.406, 19.43], [4.61, 1.385, 23.566], [7.196, 10.136, 24.673], [5.722, 6.638, 23.281], [5.822, 1.494, 19.328], [5.36, 5.192, 17.489], [9.577, 8.34, 21.44], [9.082, 8.668, 13.073], [8.448, 0.517, 17.001], [3.67, 6.822, 14.12], [2.306, 3.888, 14.679], [0.423, 8.361, 17.617], [6.744, 6.582, 19.385], [3.499, 2.143, 15.204], [9.6, 5.261, 14.002], [5.109, 6.141, 11.988], [7.236, 1.459, 20.983], [7.345, 10.448, 18.587], [8.949, 3.778, 12.568], [2.265, 0.694, 16.957], [2.349, 9.177, 17.355], [5.994, 8.532, 18.604], [5.116, 1.993, 17.216], [6.234, 3.629, 14.737], [4.474, 7.93, 10.591], [8.448, 9.485, 15.488], [6.16, 10.368, 15.804], [7.185, 4.197, 16.73], [7.758, 6.236, 13.44], [7.144, 8.63, 20.73], [5.68, 4.909, 19.677], [1.916, 0.76, 14.797], [9.531, 6.618, 19.303], [0.965, 5.221, 15.227], [6.563, 4.366, 12.5], [2.694, 6.771, 11.593], [3.562, 6.069, 17.406]]}, "notes_on_the_results": {"known_limit": "Where our DFT code holds a lanthanide's 4f shell in the core, it uses pslibrary's PAW files with an added f projector. That projector was set by agreement with VASP, so a repeat in VASP isn't wholly independent. "}, "run_times": ["melt and quench of 2 cells with the learned potential PET-MAD, 64 runs (177 atoms): 2,281 to 5,021 s each on 4 vCPUs (AMD EPYC, Intel Xeon).", "r²SCAN relaxation in our DFT code, 128 runs (177 atoms): 111 to 1,542 s each on 16 vCPUs (AMD EPYC, Intel Xeon).", "HSE06 single point in our DFT code, 4 runs (177 atoms): 526 to 774 s each on 16 vCPUs (AMD EPYC)."]}